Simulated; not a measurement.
{"formula": "Tm2Cu2O5", "space_group": "Pna2_1", "property": "lattice thermal conductivity", "of": {"temperature_K": 600}, "method": {"name": "the phonons' Boltzmann equation with three-phonon, four-phonon and isotope scattering but none by spins, and wave-like tunnelling between branches, on forces from r²SCAN", "program": "Our DFT code, phono3py 4.13 and FourPhonon 1.3, with our own scripts for the force constants", "known_error": "Our test against measurement left out runs that failed such a check."}, "notes": ["The forces are those of the antiferromagnetic state that was calculated, at 0 K. Heat that the spins carry is left out, and so is their scattering of phonons. That scattering would lower the lattice's part, above all where the spins are disordered. In our test at 300 K, MnF₂, MnO and MnTe, and NiO and Fe₂O₃ with a U, came out at 0.7 to 1.4 times their measured conductivities, but Cr₂O₃ at 3.4 times.", "The 4f levels of Tm, which scatter phonons and hold heat in a real crystal, are left out.", "An element's sites are numbered in the order in which the structure lists them.", "Wavevectors q are in the reciprocal axes of the conventional cell.", "Our tests of these vibrations against measurement had no crystal with a partly filled 4f shell in the core.", "The remaining notes are on the crystal's structure and ground state.", "Tm is calculated as trivalent, with its 4f electrons held in the core, so their moment and levels are left out. Its PAW file is pslibrary's, regenerated with an added f projector that was set by agreement with VASP.", "Tm's empty 4f level may really lie below the conduction band, and narrow the gap.", "r²SCAN can choose the wrong magnetic order, or give one to a crystal that really has none."], "caution": "Some of these results are doubtful; see the notes after them.", "structure": {"cell": {"a": 10.696, "b": 3.421, "c": 12.318}, "sites": [["Tm", "4a", 0.0426, 0.2193, 0], ["Tm", "4a", 0.2077, 0.2189, 0.3289], ["Cu", "4a", 0.0111, 0.3431, 0.7172], ["Cu", "4a", 0.2383, 0.1523, 0.6123], ["O", "4a", 0.0714, 0.2798, 0.5661], ["O", "4a", 0.0765, 0.725, 0.3568], ["O", "4a", 0.1248, 0.3272, 0.1645], ["O", "4a", 0.1738, 0.7205, 0.9727], ["O", "4a", 0.1779, 0.2149, 0.7638]], "relaxed_in": "r²SCAN", "starting_structure": "a measured one from the Crystallography Open Database"}, "values": {"conductivity_W_per_m_K": null}, "ground_state": {"method": "r²SCAN", "program": "our DFT code", "energy_above_hull_meV_per_atom": 29, "magnetic_order_without_4f_moments": "antiferromagnetic"}, "notes_on_the_results": {"notes": ["The conductivity isn't settled, since the mesh of phonons is too coarse for it.", "The solution itself came to 4.22 W/(m K), as a mean over directions. That and the figures below may be far off, and count as no values. The force constants were fitted to the forces in 70 randomly displaced supercells, with Born charges found by perturbation theory in our DFT code with PBEsol+U, on the crystal as relaxed in that, with a U of 7 eV on Cu.", "By direction, the solution came to 3.16 W/(m K) along a, 5.57 along b and 3.93 along c.", "The heat capacity is 3.12 MJ/(m³ K). In displacements as large as classical thermal motion's, the cubic forces are 25% of the harmonic ones. The strongest bonds set that figure, which says little of a loosely held atom. Over all the modes, most of which carry little heat, the phonons' widths are on average 3.5% of their frequencies. Four-phonon collisions make 8% of the scattering of those that carry the heat.", "Half of the heat is carried by phonons below 46 cm⁻¹, and nine tenths below 128, in a spectrum that reaches 645. Half is carried by free paths of over 44 nm, in modes that hold 0.49% of the heat capacity. Half is carried by phonons that are faster than 2.4 km/s, and half by those that live longer than 15 ps. These medians follow whichever modes still carry the heat, so more scattering can raise them.", "By frequency, in steps of 20 cm⁻¹ from zero, the shares of the heat are 8, 35, 22, 11, 8, 5, 3, 2 and 1%, with 5% above 180. By branch, counted from the lowest at each wavevector, the first 6 carry 24, 25, 10, 5, 5 and 3%, and the other 102 together 28%.", "These are the 8 modes with the largest shares of the heat on this mesh of 117 wavevectors, each with its number of equivalent wavevectors, its frequency, speed and lifetime, and their joint share: branch 2 at q = (0, 1/13, 0), ×2, 19 cm⁻¹, 2.5 km/s, 150 ps, 5.5%; branch 3 at q = (0, 1/13, 0), ×2, 38 cm⁻¹, 5.0 km/s, 36 ps, 5.2%; branch 1 at q = (0, 0, 1/3), ×2, 23 cm⁻¹, 2.5 km/s, 96 ps, 5.0%; branch 2 at q = (1/3, 1/13, 1/3), ×8, 44 cm⁻¹, 2.9 km/s, 21 ps, 4.6%; branch 2 at q = (1/3, 1/13, 0), ×4, 37 cm⁻¹, 2.7 km/s, 27 ps, 3.0%; branch 1 at q = (0, 1/13, 0), ×2, 16 cm⁻¹, 2.3 km/s, 90 ps, 2.7%; branch 1 at q = (0, 1/13, 1/3), ×4, 32 cm⁻¹, 2.8 km/s, 27 ps, 2.7%; branch 2 at q = (0, 0, 1/3), ×2, 28 cm⁻¹, 3.0 km/s, 35 ps, 2.7%. The modes nearest Γ also stand for the longer waves that the mesh misses, so their shares, and those of the lowest frequencies, depend on the mesh.", "It would be 7% higher without four-phonon scattering, the same with one isotope of each element, and the same by relaxation times. Tunnelling between modes gives 13% of it, or 0.57 W/(m K), which is left out of the shares of the heat above. Our own correction for the longest sound waves, which phono3py's mesh samples poorly, gives 16% of the conductivity. In grains of 100 nm, whose walls scatter every phonon, it is 2.91 W/(m K), or 69% as much. That includes 0.57 W/(m K) of tunnelling, which was calculated again with the walls' scattering added to the modes' widths. Of the heat in those grains, tunnelling aside, half is carried below 60 cm⁻¹ and nine tenths below 150, and the lowest three branches carry 45%. With tunnelling, the conductivity within such a grain is 2.37 W/(m K) along a, 3.76 along b and 2.62 along c. Tunnelling isn't calculated again for the mean values without four-phonon scattering and with one isotope of each element, but is held at 0.57 W/(m K).", "By the fitted force constants, the lowest optical mode at Γ is 57 cm⁻¹, moving the atoms mostly along b, with 83% of its kinetic energy on Tm (70% on Tm2 and 13% on Tm1) and 10% on O; and the lowest mode of the waves that double the cell, at q = (1/2, 0, 0), is 34 cm⁻¹, moving the atoms mostly along b, with 66% of its kinetic energy on Tm (34% on Tm1 and 32% on Tm2), 19% on Cu and 14% on O. Under 40 cm⁻¹ the fit can be off by tens of cm⁻¹, and can hide a weak instability. A mode can be low because its atoms are heavy, so these shares needn't show which atom is held most loosely.", "A separate calculation of its harmonic spectrum, by frozen waves, found no imaginary mode at its own wavevectors.", "The remaining notes are on the crystal's structure and ground state.", "Without a U, the gap in r²SCAN of a compound with moments on an open d shell can be several times too narrow."]}, "run_times": {"this_property": ["Drawing of randomly displaced supercells: 3 s on 4 vCPUs (AMD EPYC).", "Our DFT code, r²SCAN single point, 74 runs (spin-polarised): from 51 s (108 atoms, 2×2×2 k-mesh) to 13 min (180 atoms, 12 k-points) on 16 vCPUs, summing to 4.1 h.", "Our DFT code, PBEsol+U single point, 2 runs (36 atoms, 24 k-points, spin-polarised): 3.2 to 3.6 min each on 4 vCPUs (Intel Xeon).", "Our DFT code, PBEsol+U single point (36 atoms, 108 k-points, spin-polarised): 2.9 min on 16 vCPUs (Intel Xeon).", "Our DFT code, PBEsol+U search for the lowest filling of the orbitals (36 atoms, 6 k-points, spin-polarised, light settings): 59 s on 4 vCPUs (Intel Xeon).", "Our DFT code, PBEsol+U relaxation (36 atoms, 24 k-points, spin-polarised, 7 steps): 3.8 min on 16 vCPUs (Intel Xeon).", "Our DFT code, PBEsol+U single point with band energies, 3 runs (36 atoms, 108 k-points, spin-polarised): from 2.3 min (bands at 35 k-points) to 5.5 min (bands at 58 k-points) on 16 vCPUs, summing to 12 min.", "Our DFT code, PBEsol+U DFPT permittivity and Born charges with their ground state (36 atoms, 40 k-points, 160-point k-mesh for the field's response in a reduced basis, spin-polarised): 18 min on 32 vCPUs (Intel Xeon).", "phono3py and FourPhonon, phonon Boltzmann transport with three-phonon scattering and randomly sampled four-phonon processes, after a fit of force constants to given forces (36 atoms, 117 three-phonon q-points): 14 min on 16 vCPUs (AMD EPYC).", "Together these used 84 vCPU-hours."]}}